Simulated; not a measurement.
{"formula": "YMg6Zn6", "space_group": "Immm", "property": "Bader charges", "method": {"name": "r²SCAN, with Bader's analysis of the density", "program": "our DFT code", "known_error": "In our tests on over 100 crystals, our DFT code's and VASP's mean charges of an element differed by 0.01 e in the median, and by about 0.3 e at most, in perchlorates, where our DFT code's match a calculation with all the electrons."}, "notes": ["Sites are numbered by element in the order of the structure's list, and are given only where an element's atoms differ by 0.05 e or more.", "A Bader charge is not an oxidation state: in a salt it's usually smaller, and in an alloy it also counts how the atoms share the space.", "Our own script averages the atoms' charges, and gives any maximum of the density on a bond between two like atoms of a non-metal or metalloid to those atoms.", "Electrons between the atoms, as in an electride, count as an atom's unless the density has a maximum there."], "caution": "Some of these results are doubtful; see the notes after them.", "values": {"mean_charges_e": {"Y": 1.35, "Mg": null, "Zn": -1.49}, "charges_of_unlike_sites_e": {"Zn1": -1.31, "Zn2": -1.58}, "mean_basin_volumes_Å3": {"Y": 19.6, "Mg": 7.8, "Zn": 27.3}, "electrons_outside_the_atoms_per_formula_unit": null}, "structure": {"cell": {"a": 5.326, "b": 9.359, "c": 9.505}, "sites": [["Y", "2a", 0, 0, 0], ["Mg", "4g", 0, 0.3479, 0], ["Mg", "4h", 0, 0.3037, 0.5], ["Mg", "4i", 0, 0, 0.3456], ["Zn", "4j", 0.5, 0, 0.2214], ["Zn", "8k", 0.25, 0.25, 0.25]], "relaxed_in": "r²SCAN", "starting_structure": "a calculated one from the Alexandria database"}, "ground_state": {"method": "r²SCAN", "program": "our DFT code", "energy_above_hull_meV_per_atom": 8, "magnetic_order": "none"}, "notes_on_the_results": {"notes": ["The density has maxima away from the nuclei, whose 0.67 electrons per formula unit belong to no atom.", "Some are so faint that a small change of the density could remove them. Mg has +1.38 e with them and about +1.26 without, so its charge is not settled.", "The basins leave out 3% of the cell, where the density is under 0.001 electrons per bohr³ or belongs to no atom."]}, "run_times": {"this_property": ["Our DFT code, r²SCAN single point with Bader charges (13 atoms, 360 k-points): 16 s on 16 vCPUs (AMD EPYC)."]}}